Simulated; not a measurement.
{"material": "amorphous Si₇₃Al₂₂Ca₅ oxide", "nominal_atomic_percent": {"Al": 7.75, "Ca": 1.76, "O": 64.79, "Si": 25.7}, "how_its_cells_were_made": "The learned potential PET-MAD-S 1.6 cooled 6 melts of about 102 atoms (starting temperature 3800 to 4500 K) at 84 to 99 K/ps, with its pressure corrected to DFT's, to 45% of their starting temperature, and then to 300 K in a few ps. VASP, in r²SCAN+rVV10 without spin, then relaxed each glass's atoms and volume at 0 K. Springs kept the hot anions from pairing. So fast a quench leaves more disorder than a real glass has, and the composition may really crystallise or unmix.", "cell": "Number 6 of 6. One cell's values scatter about the glass's.", "atoms_in_the_cell": {"Al": 8, "Ca": 2, "O": 66, "Si": 26}, "structure": {"method": "A learned potential's quench, last relaxed in r²SCAN+rVV10 by our DFT code.", "cubic_cell_side_angstrom": 11.31, "positions_angstrom": {"Al": [[7.71, 0.5, 0.94], [8.25, 7.83, 0.06], [1.92, 4.86, 8.33], [7.95, 1.59, 7.5], [7.24, 4.09, 2.67], [7.25, 7.82, 2.94], [4.75, 8.63, 6.86], [6.8, 3.82, 5.71]], "Ca": [[4.28, 0.62, 6.3], [4.78, 9.68, 2.81]], "O": [[9.55, 5.78, 6.02], [5.62, 10.46, 9.61], [10.44, 9.68, 5.87], [7.95, 2.99, 6.63], [8.15, 10.24, 8.82], [5.59, 7.59, 2.18], [8.39, 11.14, 5.08], [7.65, 3.96, 9.48], [6.03, 5.14, 6.47], [0.23, 1.78, 8.2], [6.51, 0.65, 7.68], [10.67, 5.93, 0.95], [9.79, 3.75, 10.86], [1.78, 2.22, 10.18], [2.42, 0.13, 5.21], [4.18, 8.68, 5.18], [9.01, 1.84, 9.08], [7.72, 2.03, 0.07], [2.64, 5.32, 9.8], [9.47, 8.51, 10.33], [8.43, 6.02, 10.84], [6.69, 8.52, 10.99], [10.53, 10.92, 9.45], [2.38, 3.28, 7.82], [4.21, 9.5, 0.33], [8.24, 0.38, 2.59], [7.0, 6.39, 8.58], [3.35, 0.67, 0.19], [3.45, 6.03, 2.09], [0.66, 10.5, 3.37], [1.04, 5.69, 2.89], [8.44, 7.62, 1.73], [5.55, 2.66, 5.16], [3.66, 9.84, 7.52], [2.63, 0.71, 8.12], [9.97, 6.13, 3.53], [1.78, 9.95, 1.1], [0.16, 8.1, 2.3], [9.48, 0.58, 7.14], [7.69, 7.05, 4.43], [6.59, 2.5, 2.72], [1.45, 8.35, 5.61], [5.95, 0.32, 4.09], [0.58, 5.36, 7.45], [6.24, 9.45, 7.14], [11.03, 0.8, 5.11], [2.57, 8.72, 3.23], [10.85, 7.68, 7.37], [1.39, 1.75, 3.41], [4.87, 5.84, 0.01], [2.44, 2.86, 1.36], [7.87, 4.49, 4.35], [4.12, 3.27, 10.77], [2.88, 6.44, 4.63], [8.79, 10.83, 0.03], [4.97, 4.8, 8.86], [5.9, 5.06, 2.33], [9.57, 5.65, 8.57], [4.61, 7.08, 7.58], [1.0, 9.9, 7.66], [2.33, 10.1, 9.87], [8.58, 4.43, 1.7], [6.18, 10.9, 0.92], [6.96, 9.47, 3.47], [4.03, 1.71, 3.17], [2.84, 3.98, 3.72]], "Si": [[9.88, 11.17, 5.67], [4.14, 4.85, 10.25], [5.0, 6.16, 1.62], [6.62, 10.45, 8.32], [0.3, 8.88, 6.63], [10.47, 6.11, 7.31], [2.4, 10.39, 8.29], [5.55, 1.9, 3.73], [7.47, 10.96, 3.75], [1.14, 0.44, 4.33], [2.97, 2.25, 11.29], [8.14, 5.51, 9.27], [2.9, 10.41, 0.03], [8.51, 2.87, 10.33], [5.63, 5.87, 7.82], [1.22, 9.3, 2.47], [2.67, 2.58, 2.93], [10.29, 0.89, 8.56], [8.78, 5.9, 4.59], [2.77, 8.05, 4.73], [9.23, 10.06, 10.04], [2.56, 5.52, 3.33], [9.41, 5.03, 0.52], [11.06, 6.52, 2.42], [5.77, 9.81, 11.1], [1.79, 2.02, 8.58]]}}, "density": {"method": "The volume that VASP's r²SCAN+rVV10 gave after the learned potential's quench.", "known_error": "It was 4% from the measured density (root mean square) in 45 oxide glasses and dense films.", "g_per_cm3": 2.39}, "thermal_conductivity": {"method": "Calculated by the harmonic theory of Allen and Feldman, in r²SCAN+rVV10 without spin, by our plane-wave PAW DFT code. That relaxed the cell's atoms again at its volume, to 0.003 eV/Å, and found its force constants by perturbation theory, at 500 eV and Γ. They were interpolated to 4×4×4 wavevectors, with the long-ranged forces of the Born charges. A mode's diffusivity sums its couplings to the others by the heat flux, and we gave that sum's delta function a Gaussian's standard deviation of 1.4 meV, which is four spacings of the lower half of the modes. The modes have Bose–Einstein statistics, and the structure is frozen at every temperature. Anharmonicity, the long free paths of sound waves, any electrons' heat and a film's interfaces are left out.", "known_error": "It usually reads low, and it failed its check on films. For about 55 bulk oxide glasses at room temperature, it gave a median 0.8 of the measured value, and 0.65 to 1.1 for eight in ten. About a quarter of those were measured as diffusivities, which we multiplied by our own heat capacities. For 19 oxide and nitride films the median was 0.8 too, but that range was 0.5 to 1.6, and it predicted the changes between one laboratory's films no better than assuming none. In–Zn and In–Ga–Zn oxides read 0.45 to 0.75, and no oxide of Hf or Zr could be checked. Other temperatures are nearly unchecked, and the cold values can be much lower still, as Si₃N₄'s was at 100 K.", "at_300_k_w_per_m_k": 0.962, "along_x_y_and_z_at_300_k_w_per_m_k": [0.898, 1.03, 0.955], "by_temperature_w_per_m_k": {"100 K": 0.477, "150 K": 0.665, "200 K": 0.796, "250 K": 0.891, "300 K": 0.962, "400 K": 1.06, "500 K": 1.12, "600 K": 1.16}}, "dielectric_response": {"method": "Perturbation theory in r²SCAN+rVV10 by our DFT code, on a shifted 2×2×2 mesh, with the ions' part from the harmonic modes at Γ. One soft mode can dominate that part in a cell.", "known_error": "These weren't themselves checked against measurements. In 356 oxide cells both constants were a median 2% above those of a method in VASP, whose static constant erred by about 25% against measured oxides. That one was 1.6 to 1.8 times too high for five of nine films with much La or Zr, and only 0.4 to 0.6 of the four highest measured constants, those of Nb₂O₅, SrTa₂O₆, LaLuO₃ and a bismuth borate.", "electronic_dielectric_constant": 2.29, "static_dielectric_constant": 5.03, "mean_born_charges_e": {"Al": 2.61, "Ca": 2.36, "O": -1.65, "Si": 3.2}}, "run_times": ["r²SCAN+rVV10 relaxation, perturbation theory with a field and Allen–Feldman sums in our DFT code (102 atoms): 461 s on 16 vCPUs (AMD EPYC)."]}